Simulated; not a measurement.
{"formula": "SrPd2Ge2", "space_group": "I4/mmm", "property": "phonon spectrum", "method": {"name": "harmonic phonons by finite displacements in r²SCAN", "program": "The DFT code for the forces and phonopy 4.13 for the interpolation, with our own scripts for the force constants and sums", "known_error": "In our tests on crystals that r²SCAN makes metals without moments, the entropy at 298 K was typically 2% from the measured one and at worst 13% too low (13 crystals), the highest optical frequency at Γ, without any longitudinal shift, typically 4% and at worst 14% (14), and the zone's boundary wasn't tested."}, "notes": ["The force constants are from frozen waves at 10 distinct wavevectors, on a superlattice that is at least 12 Å across.", "The electrons are smeared by 0.15 eV, which weakens any anomaly that comes from the Fermi surface.", "The sums over the modes are given whether or not the crystal survives to each temperature, and leave out anharmonicity, thermal expansion and the electrons' part.", "The k-points can move a metal's low modes far: in our tests a denser mesh raised one by half in one metal, and made a large imaginary one real in another.", "An instability that the Fermi surface causes between the calculated wavevectors could be missed, as could a weak one to a uniform strain.", "The Debye temperature is that of a Debye spectrum with the same mean frequency, and can lie far from the usual one, which rests on the sound waves.", "The dispersion's lines are in the reciprocal axes of the conventional cell, and run from Γ up to the wave that doubles the primitive cell. A point with * is interpolated, which is least sure for the lowest branches, and can make a real mode imaginary.", "Wavevectors q are in the reciprocal axes of the conventional cell."], "structure": {"cell": {"a": 4.41, "c": 10.233}, "sites": [["Sr", "2a", 0, 0, 0], ["Pd", "4d", 0, 0.5, 0.25], ["Ge", "4e", 0, 0, 0.3702]], "relaxed_in": "r²SCAN", "starting_structure": "a calculated one from the Materials Project"}, "values": {"has_imaginary_modes": false, "highest_frequency_cm-1": 197, "optical_frequencies_at_gamma_cm-1": [59, 59, 112, 114, 114, 132, 176, 182, 193, 193, 197, 197], "frequencies_at_zone_boundary_cm-1": {"q = (1/2, 0, 1/2)": [31, 35, 65, 73, 97, 99, 109, 112, 127, 163, 174, 177, 187, 191, 191], "q = (0, 0, 1)": [54, 54, 62, 62, 98, 100, 100, 110, 119, 152, 188, 189, 189, 195, 195], "q = (1/2, 1/2, 0)": [72, 84, 95, 104, 105, 107, 109, 114, 118, 176, 177, 178, 180, 186, 186]}, "dispersion_cm-1": {"(ζ, 0, 0)": {"ζ = 0": [0, 0, 0, 59, 59, 112, 114, 114, 132, 176, 182, 193, 193, 197, 197], "ζ = 1/4*": [20, 39, 51, 70, 72, 104, 110, 118, 124, 171, 179, 183, 191, 194, 195], "ζ = 1/2": [26, 33, 64, 76, 97, 100, 109, 113, 128, 160, 175, 180, 186, 187, 191], "ζ = 3/4*": [45, 50, 64, 68, 79, 103, 107, 118, 121, 161, 182, 183, 190, 190, 191], "ζ = 1": [54, 54, 62, 62, 98, 100, 100, 110, 119, 152, 188, 189, 189, 195, 195]}, "(ζ, ζ, 0)": {"ζ = 0": [0, 0, 0, 59, 59, 112, 114, 114, 132, 176, 182, 193, 193, 197, 197], "ζ = 1/8*": [31, 36, 42, 49, 71, 106, 110, 119, 128, 174, 180, 188, 191, 195, 196], "ζ = 1/4": [50, 57, 65, 69, 88, 101, 114, 119, 122, 171, 174, 181, 187, 192, 194], "ζ = 3/8*": [71, 82, 87, 89, 94, 101, 116, 117, 119, 171, 174, 182, 186, 186, 187], "ζ = 1/2": [72, 84, 95, 104, 105, 107, 109, 114, 118, 176, 177, 178, 180, 186, 186]}, "(0, 0, ζ)": {"ζ = 0": [0, 0, 0, 59, 59, 112, 114, 114, 132, 176, 182, 193, 193, 197, 197], "ζ = 1/4*": [19, 19, 32, 59, 59, 112, 113, 113, 131, 173, 185, 193, 193, 197, 197], "ζ = 1/2": [36, 36, 60, 60, 61, 108, 108, 111, 128, 167, 188, 192, 192, 196, 196], "ζ = 3/4*": [50, 50, 61, 61, 86, 103, 103, 110, 123, 158, 188, 190, 190, 195, 195], "ζ = 1": [54, 54, 62, 62, 98, 100, 100, 110, 119, 152, 188, 189, 189, 195, 195]}}, "density_of_states": {"bin_width_cm-1": 10, "percent_of_modes": [0, 0, 1, 3, 5, 4, 5, 7, 6, 3, 11, 11, 6, 0, 0, 0, 5, 8, 18, 9]}, "mean_frequency_cm-1": 125, "mean_frequency_by_element_cm-1": {"Sr": 112, "Pd": 104, "Ge": 153}, "debye_temperature_of_the_mean_frequency_K": 240, "widest_gap_cm-1": 20, "branch_groups": [{"branches": 9, "range_cm-1": [0, 132], "kinetic_energy_percent": {"Pd": 51, "Sr": 31, "Ge": 18}}, {"branches": 6, "range_cm-1": [152, 197], "kinetic_energy_percent": {"Ge": 73, "Pd": 24}}], "zero_point_energy_meV_per_atom": 23.3, "vibrational_free_energy_meV_per_atom": {"50 K": 22, "100 K": 16, "200 K": -9, "298 K": -46, "600 K": -202, "1000 K": -470}, "vibrational_entropy_J_per_K_mol_atoms": {"50 K": 6.1, "100 K": 16.4, "200 K": 31.2, "298 K": 40.6, "600 K": 57.7, "1000 K": 70.4}, "isochoric_heat_capacity_J_per_K_mol_atoms": {"50 K": 10.5, "100 K": 18.8, "200 K": 23.1, "298 K": 24.1, "600 K": 24.7, "1000 K": 24.9}, "isochoric_specific_heat_at_298_K_J_per_g_K": 0.27, "mean_on_site_force_constant_N_per_m": {"Sr": 68, "Pd": 83, "Ge": 111}, "rms_displacement_along_one_axis_at_298_K_Å": {"Sr": 0.096, "Pd": 0.117, "Ge": 0.104}, "rms_displacement_along_one_axis_at_0_K_Å": {"Sr": 0.043, "Pd": 0.044, "Ge": 0.044}, "rms_displacement_by_axis_at_298_K_Å": {"Sr": {"c": 0.094, "perpendicular to c": 0.096}, "Pd": {"c": 0.096, "perpendicular to c": 0.126}, "Ge": {"c": 0.104, "perpendicular to c": 0.104}}}, "ground_state": {"method": "r²SCAN", "program": "dft", "energy_above_hull_meV_per_atom": 0, "magnetic_order": "none"}, "notes_on_the_results": {"notes": ["The zone's boundary is listed only where a wave doubles the cell. The softest mode there has 75% of its kinetic energy on Pd and 24% on Ge, and moves the atoms mostly perpendicular to c. Pd moves furthest."]}, "run_times": {"this_property": ["r²SCAN single point (5 atoms, 1,024 k-points): 11 s on 4 vCPUs (AMD EPYC).", "r²SCAN single point, 35 runs: from 16 s (5 atoms, 1,024 k-points) to 2.3 min (20 atoms, 256 k-points) on 16 vCPUs, summing to 33 min.", "phonopy, phonon spectrum and thermal properties from given force constants (5 atoms): 2 s on 4 vCPUs (AMD EPYC).", "phonopy, phonon density of states from given force constants (5 atoms): 2 s on 4 vCPUs (AMD EPYC).", "phonopy, phonon dispersion from given force constants (5 atoms): 1 s on 4 vCPUs (AMD EPYC).", "Together these used 8.9 vCPU-hours."]}}